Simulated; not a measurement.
{"formula": "Rb3Cr2Br9", "space_group": "P6_3/mmc", "property": "Bader charges", "method": {"name": "r²SCAN+U+rVV10 (U = 1 eV on Cr), with Bader's analysis of the density", "program": "our DFT code", "known_error": "In our tests on over 100 crystals, our DFT code's and VASP's mean charges of an element differed by 0.01 e in the median, and by about 0.3 e at most, in perchlorates, where our DFT code's match a calculation with all the electrons."}, "notes": ["A Bader charge is not an oxidation state: in a salt it's usually smaller, and in an alloy it also counts how the atoms share the space.", "Our own script averages the atoms' charges, and gives any maximum of the density on a bond between two like atoms of a non-metal or metalloid to those atoms.", "The remaining notes are on the crystal's structure and ground state.", "In our tests on five chlorides and bromides, the gap in r²SCAN with a U was up to 1.5 eV too narrow.", "r²SCAN+U+rVV10 can choose the wrong magnetic order, or give one to a crystal that really has none."], "structure": {"cell": {"a": 7.3, "c": 18.439}, "sites": [["Rb", "2b", 0, 0, 0.25], ["Rb", "4f", "1/3", "2/3", 0.0698], ["Cr", "4f", "1/3", "2/3", 0.6611], ["Br", "6h", 0.5078, 0.0156, 0.25], ["Br", "12k", 0.1709, 0.3418, 0.5888]], "relaxed_in": "r²SCAN+U+rVV10 (U = 1 eV on Cr)", "starting_structure": "a guess, made by putting other elements into another crystal's structure, and relaxing or resizing it with learned potentials"}, "values": {"mean_charges_e": {"Rb": 0.87, "Cr": 1.47, "Br": -0.62}, "mean_basin_volumes_Å3": {"Rb": 28.4, "Cr": 10.1, "Br": 35.5}}, "ground_state": {"method": "r²SCAN+U+rVV10", "program": "our DFT code", "energy_above_hull_meV_per_atom": 0, "magnetic_order": "antiferromagnetic"}, "notes_on_the_results": {"notes": ["The remaining notes are on the crystal's structure and ground state.", "The crystal's relaxation began in space group P6_3mc with 28 atoms in the primitive cell, and ended within 0.03 Å of the higher symmetry of space group P6_3/mmc."]}, "run_times": {"this_property": ["Our DFT code, r²SCAN+U+rVV10 single point with Bader charges (56 atoms, 36 k-points, spin-polarised): 8.8 min on 16 vCPUs (Intel Xeon)."]}}